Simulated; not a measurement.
{"formula": "C16H22STi", "space_group": "P-1", "property": "relaxed structure and formation energy", "method": {"name": "r²SCAN+rVV10", "program": "dft", "known_error": "On molecular and organic crystals with hydrogen in our tests, none with a Hubbard U, it put 14 formation energies 0.1 eV per atom below their measured enthalpies, and made volumes 5% too small, on average. Its competing phases and elements may have used any of our builds. Put on one zero, their energies agreed within 0.13 meV per atom in nine of ten, but about one magnetic run in fifty ended in another state."}, "notes": ["The hull is built from a list of measured and predicted phases of these elements, in the same method. Most of those were relaxed by a learned potential and then loosely by DFT, which in a few left the potential's cell as it was.", "In our tests the cohesive energies of 22 transition metals missed by 0.4 eV per atom on average, and a compound carries its elements' errors in proportion.", "The formation energy leaves out zero-point energy, which matters with so much hydrogen.", "The cohesive energy is relative to free atoms, and not to free molecules.", "An organic compound can lie far above the hull and still keep, since its bonds change only over high barriers.", "The groups are judged by their atoms' distances, and leave out bonds to metals.", "A label such as C1 counts that element's sites, in the structure's order.", "Our list of phases has no other structure of this formula, so none was compared.", "In a crystal of molecules, the gap in r²SCAN+rVV10 was typically 35 to 45% narrower than by G₀W₀ in our tests."], "values": {"formation_energy_eV_per_atom": -0.105, "energy_above_hull_meV_per_atom": 161, "cohesive_energy_eV_per_atom": 4.67, "band_gap_eV": 2.71, "gap_is_direct": false, "least_direct_gap_eV": 2.73, "density_g_per_cm3": 1.32, "volume_Å3_per_atom": 9.28, "magnetic_order": "none", "covalent_groups_of_non_metals_per_formula_unit": {"C5H5": 1, "C9H11S": 1, "CH3": 2}, "dimensions_of_bonding": 0, "is_polar": false, "nearest_neighbours_Å": {"C–H": 1.08, "C–C": 1.39, "C–S": 1.79, "Ti–C": 2.09}, "neighbours": {"Ti": "7 C (2 at 2.09 and 5 at 2.35 to 2.38 Å) and 1 S at 2.32 Å [1 more C at 3.12 Å]", "C1, C2, C14, C15 and C16": "1 H at 1.08 Å, 2 C at 1.41 to 1.42 Å (C–C–C 108°) and 1 Ti at 2.35 to 2.38 Å", "C3": "2 C at 1.41 Å (120° apart) and 1 S at 1.79 Å", "C4, C8 and C12": "3 H at 1.09 Å and 1 C at 1.50 Å", "C5, C6 and C10": "3 C at 1.39 to 1.50 Å", "C7 and C9": "1 H at 1.08 Å and 2 C at 1.39 Å (C–C–C 122 to 123°)", "C11 and C13": "3 H at 1.09 to 1.10 Å and 1 Ti at 2.09 Å", "H1, H2, H3, H4, H5, H6, H7, H8, H9, H10, H11, H12, H13, H14, H15, H16, H17, H18, H19, H20, H21 and H22": "1 C at 1.08 to 1.10 Å", "S": "1 C at 1.79 Å and 1 Ti at 2.32 Å (C–S–Ti 98°)"}, "lowest_mixture_of_other_formulas": [{"formula": "CH4", "space_group": "I-43m", "share_of_atoms": 0.688, "formation_energy_eV_per_atom": -0.258, "structure_is_from": "the Materials Project"}, {"formula": "C", "share_of_atoms": 0.256}, {"formula": "Ti2S3", "space_group": "Cc", "share_of_atoms": 0.031, "formation_energy_eV_per_atom": -1.67, "structure_is_by_analogy": true}, {"formula": "Ti2CS", "space_group": "P6_3/mmc", "share_of_atoms": 0.025, "formation_energy_eV_per_atom": -1.466, "structure_is_from": "the Materials Project"}], "energy_above_that_mixture_meV_per_atom": 161}, "structure": {"cell": {"a": 6.828, "b": 7.736, "c": 14.864, "alpha": 75.09, "beta": 80.21, "gamma": 81}, "sites": [["Ti", "2i", 0.174, 0.2705, 0.1729], ["C", "2i", 0.1243, 0.2612, 0.0199], ["C", "2i", 0.1359, 0.0816, 0.075], ["C", "2i", 0.195, 0.633, 0.6854], ["C", "2i", 0.1886, 0.9618, 0.5976], ["C", "2i", 0.198, 0.7662, 0.6005], ["C", "2i", 0.2268, 0.4491, 0.6839], ["C", "2i", 0.2236, 0.713, 0.5161], ["C", "2i", 0.2402, 0.303, 0.7719], ["C", "2i", 0.2542, 0.4037, 0.5975], ["C", "2i", 0.2509, 0.5327, 0.5128], ["C", "2i", 0.2703, 0.5172, 0.167], ["C", "2i", 0.2774, 0.4785, 0.4214], ["C", "2i", 0.3015, 0.1051, 0.2882], ["C", "2i", 0.3112, 0.3241, 0.0121], ["C", "2i", 0.3298, 0.0338, 0.1014], ["C", "2i", 0.4376, 0.1839, 0.063], ["H", "2i", -0.0053, 0.3382, 0.99], ["H", "2i", 0.0154, -0.0021, 0.0954], ["H", "2i", 0.0631, 1.0085, 0.645], ["H", "2i", 0.1024, 0.3071, 0.8212], ["H", "2i", 0.1417, 0.4295, 0.4126], ["H", "2i", 0.1786, 0.0439, 0.5265], ["H", "2i", 0.19, 0.5526, 0.2315], ["H", "2i", 0.2287, 0.1578, 0.349], ["H", "2i", 0.2267, 0.8166, 0.451], ["H", "2i", 0.2525, 0.6326, 0.1075], ["H", "2i", 0.2707, 0.1706, 0.7558], ["H", "2i", 0.2823, 0.2626, 0.5964], ["H", "2i", 0.2943, 0.9604, 0.3034], ["H", "2i", 0.309, 0.5921, 0.3622], ["H", "2i", 0.3247, 0.9857, 0.6199], ["H", "2i", 0.3494, 0.456, 0.9742], ["H", "2i", 0.3586, 0.3195, 0.8091], ["H", "2i", 0.385, 0.9063, 0.1442], ["H", "2i", 0.4007, 0.3708, 0.4181], ["H", "2i", 0.43, 0.4848, 0.1745], ["H", "2i", 0.4594, 0.1286, 0.2742], ["H", "2i", 0.4116, 0.8086, 0.9261], ["S", "2i", 0.1731, 0.6978, 0.794]], "relaxed_in": "r²SCAN+rVV10", "before_relaxation": {"source": "a measured one from the Crystallography Open Database", "space_group": "P-1", "cell": {"a": 6.947, "b": 7.887, "c": 15.038, "alpha": 75.49, "beta": 80.38, "gamma": 80.91}, "sites": [["Ti", "2i", 0.1699, 0.2608, 0.1742], ["C", "2i", 0.122, 0.2422, 0.0252], ["C", "2i", 0.1315, 0.0729, 0.0801], ["C", "2i", 0.1977, 0.6351, 0.686], ["C", "2i", 0.1991, 0.9561, 0.5974], ["C", "2i", 0.2053, 0.7631, 0.6015], ["C", "2i", 0.2241, 0.4547, 0.6852], ["C", "2i", 0.2289, 0.7078, 0.5193], ["C", "2i", 0.2349, 0.3125, 0.773], ["C", "2i", 0.2487, 0.4074, 0.6006], ["C", "2i", 0.2489, 0.5313, 0.5165], ["C", "2i", 0.2708, 0.5077, 0.1664], ["C", "2i", 0.2719, 0.4756, 0.4266], ["C", "2i", 0.2917, 0.1046, 0.2915], ["C", "2i", 0.2986, 0.3028, 0.016], ["C", "2i", 0.3179, 0.0273, 0.1052], ["C", "2i", 0.4233, 0.1711, 0.0656], ["H", "2i", 0.01, 0.3061, 0.9983], ["H", "2i", 0.0279, 0.0006, 0.0973], ["H", "2i", 0.0843, 0.9938, 0.6385], ["H", "2i", 0.1113, 0.323, 0.8146], ["H", "2i", 0.1528, 0.4278, 0.4222], ["H", "2i", 0.1899, 0.0238, 0.5337], ["H", "2i", 0.2083, 0.5534, 0.2205], ["H", "2i", 0.228, 0.1465, 0.3466], ["H", "2i", 0.2314, 0.7945, 0.4625], ["H", "2i", 0.2363, 0.5922, 0.1098], ["H", "2i", 0.2565, 0.1965, 0.7579], ["H", "2i", 0.2662, 0.2857, 0.6002], ["H", "2i", 0.2708, 0.9814, 0.2993], ["H", "2i", 0.2927, 0.5778, 0.3749], ["H", "2i", 0.3192, 0.9765, 0.6172], ["H", "2i", 0.331, 0.4155, 0.9815], ["H", "2i", 0.3441, 0.3256, 0.8035], ["H", "2i", 0.3661, 0.9179, 0.1428], ["H", "2i", 0.3853, 0.3848, 0.4239], ["H", "2i", 0.4139, 0.4904, 0.1654], ["H", "2i", 0.4331, 0.113, 0.2833], ["H", "2i", 0.4441, 0.8225, 0.9284], ["S", "2i", 0.1711, 0.702, 0.7932]]}}, "measured": ["Measured at 150 K: a = 6.947 Å, b = 7.887 Å, c = 15.038 Å, α = 75.49°, β = 80.38° and γ = 80.91° (Manz et al., Dalton transactions, 2005; COD 7007919). The relaxed volume is 4.9% smaller. In the measured cell, the relaxed fractional coordinates put every atom but H within 0.20 Å of its measured place, and every H within 0.35 Å. A measured place of H is often rough, above all where it was found with X-rays, which hardly see H and put it too near the atom that it is bonded to."], "notes_on_the_results": {"notes": ["DFT reaches this structure both by itself and after a learned potential has taken the relaxation's first steps. No distortion of lower symmetry was looked for, except any that an order of spins or orbitals brings, so the crystal may be unstable against one.", "The strongest bonds, judged by their lengths, form separate TiC₁₆H₂₂S groups, and the shortest contact between those is H–H at 2.06 Å. Between atoms other than H it is C–C at 3.33 Å.", "The formation energy is relative to ω-Ti (lower in r²SCAN+rVV10 than its usual form), graphite, H₂ molecules and orthorhombic S₈.", "No moments survive from a start with parallel spins.", "The band gap is indirect, from a point near k = (0.33, 0.4, −0.17) to the zone-boundary point k = (0.5, 0, 0.5). The least direct gap lies at a point near k = (0.28, 0.08, −0.11). Here k is in the reciprocal axes of the conventional cell."]}, "run_times": {"relaxation_and_ground_state": ["The learned potential PET-MAD, first guess at the structure, which DFT may not use (80 atoms): 62 s on 4 vCPUs (AMD EPYC).", "r²SCAN+rVV10 single point, 2 runs (80 atoms, 18 k-points, spin-polarised): 23 s each on 16 vCPUs (AMD EPYC).", "r²SCAN+rVV10 relaxation, 4 runs (80 atoms): from 22 s (12 k-points, 10 steps) to 84 s (18 k-points, 13 steps) on 16 vCPUs, summing to 2.9 min.", "r²SCAN+rVV10 single point with band energies, 2 runs (80 atoms, 18 k-points): 21 s (bands at 53 k-points) and 92 s (bands at 95 k-points) on 16 vCPUs.", "Together these used 93 vCPU-minutes."]}}